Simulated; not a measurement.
{"formula": "Sn", "space_group": "Fd-3m", "property": "band gap", "method": {"name": "HSE06, without phonons or spin–orbit coupling, but for the values that name the coupling", "program": "dft", "known_error": "In our tests HSE06 closed several narrow gaps, of up to 0.3 eV, and an optical one of 0.75 eV. A zero can also be false where the real crystal has a lower symmetry."}, "caution": "The crystal's structure or ground state is in some doubt; see the notes after the results.", "values": {"band_gap_eV": 0.0, "band_gap_with_spin_orbit_eV": 0.0}, "measured": ["The measured band gap is 0 eV, at an unstated temperature, taken here to be of the form with space group Fd-3m (quoted by Michalcová et al., Nanomaterials, 2026).", "A measured gap includes the effects of vibrations and of spin–orbit coupling, which usually narrow it, and an optical one is lower again by the exciton's binding. Where the gap is indirect, a value that isn't said to be direct or indirect may be the lowest direct gap.", "Measured: band gap 0.0 eV (α, 300 K).", "Measured: band gap 0.0 eV (α, 0 K)."], "structure": {"origin_choice": 2, "cell": {"a": 6.566}, "sites": [["Sn", "8a", 0.125, 0.125, 0.125]], "relaxed_in": "r²SCAN", "starting_structure": "a measured one from the Crystallography Open Database"}, "ground_state": {"method": "r²SCAN", "program": "dft", "energy_above_hull_meV_per_atom": 0, "band_gap_eV": 0.0, "band_gap_with_spin_orbit_eV": 0.0, "magnetic_order": "none"}, "notes_on_the_results": {"notes": ["The bands touch, cross or nearly do, so any gap is under 0.05 eV.", "The band edges aren't followed once the gap has closed, so how far the bands overlap or have crossed is unknown.", "When HSE06 is made self-consistent with spin–orbit coupling, any gap is still under 0.05 eV.", "The remaining notes are on the crystal's structure and ground state.", "The ground state's bands, in r²SCAN, touch or overlap only slightly, and that functional can close a real gap."]}, "run_times": {"this_property": ["HSE06 single point with band energies (2 atoms, 6×6×6 k-mesh, bands at 1 k-point): 6 s on 16 vCPUs (Intel Xeon).", "HSE06+SOC single point (2 atoms, 6×6×6 k-mesh): 77 s on 16 vCPUs (Intel Xeon).", "Together these used 22 vCPU-minutes."]}}